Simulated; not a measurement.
{"formula": "KHPO3F", "space_group": "P2_1", "property": "effective masses", "method": {"name": "r²SCAN without spin–orbit coupling or phonons, as the bare bands' conductivity masses, averaged over each edge's carriers at 300 K", "program": "The DFT code and BoltzTraP2 26.3.1", "known_error": "We have no test on bands as narrow as its holes', whose masses depend strongly on the functional, and whose real carriers often hop as small polarons, while in our tests the electrons' masses of 12 semiconductors were 8% off HSE06's."}, "notes": ["A carrier's mass is the harmonic mean over directions.", "The distance to the next band is the least at one k-point, among the states within 0.1 eV of the edge.", "A density-of-states mass gives the effective density of states at 300 K, and can lie under the conductivity mass where a band isn't parabolic.", "Values are capped at 50 mₑ. A heavier mass is only rough, and the interpolation's noise can make it far too light.", "The remaining notes are on the crystal's structure and ground state.", "The gap in r²SCAN is typically 20 to 30% too narrow, by our tests."], "values": {"electron_mass_mₑ": 0.56, "electron_masses_by_direction_mₑ": {"along b": 0.55, "across that direction": 0.56}, "electron_density_of_states_mass_mₑ": 0.55, "effective_density_of_conduction_states_at_300_K_per_cm3": 1e+19, "conduction_bottom_at": "Γ", "distance_to_the_next_conduction_band_eV": 0.63, "hole_mass_mₑ": "over 50", "hole_masses_by_direction_mₑ": {"at 22° from [10−1]": "over 50", "along b": "over 50", "at 19° from [101]": "over 50"}, "hole_density_of_states_mass_mₑ": 26, "effective_density_of_valence_states_at_300_K_per_cm3": 3.3e+21, "valence_top_at": "Γ", "distance_to_the_next_valence_band_eV": 0.0}, "structure": {"cell": {"a": 7.207, "b": 14.023, "c": 7.669, "beta": 90.55}, "sites": [["K", "2a", 0.0029, 0, 0.194], ["K", "2a", 0.3074, 0.4946, 0.2791], ["K", "2a", 0.3052, 0.7368, 0.5946], ["K", "2a", 0.3778, 0.2661, 0.9251], ["H", "2a", 0.0418, 0.3176, 0.6198], ["H", "2a", 0.0715, 0.0972, 0.5206], ["H", "2a", 0.1812, 0.8493, 0.9214], ["H", "2a", 0.3606, 0.9458, 0.4127], ["P", "2a", 0.1469, 0.7372, 0.1206], ["P", "2a", 0.1942, 0.9925, 0.7173], ["P", "2a", 0.1977, 0.2559, 0.4048], ["P", "2a", 0.4547, 0.5093, 0.7811], ["O", "2a", 0.0048, 0.2993, 0.8084], ["O", "2a", 0.0412, 0.0456, 0.6117], ["O", "2a", 0.0798, 0.3355, 0.4957], ["O", "2a", 0.0852, 0.1666, 0.3788], ["O", "2a", 0.1047, 0.9426, 0.8669], ["O", "2a", 0.2381, 0.7845, 0.9569], ["O", "2a", 0.2897, 0.6967, 0.2399], ["O", "2a", 0.3057, 0.2959, 0.2594], ["O", "2a", 0.3268, 0.9359, 0.6093], ["O", "2a", 0.3395, 0.546, 0.6331], ["O", "2a", 0.3608, 0.4631, 0.9311], ["O", "2a", 0.3784, 0.9454, 0.2818], ["F", "2a", 0.0419, 0.6495, 0.0326], ["F", "2a", 0.3144, 0.0768, 0.7965], ["F", "2a", 0.343, 0.2297, 0.5565], ["F", "2a", 0.4362, 0.0992, 0.1426]], "relaxed_in": "r²SCAN", "starting_structure": "a measured one from the Crystallography Open Database"}, "ground_state": {"method": "r²SCAN", "program": "dft", "energy_above_hull_meV_per_atom": 0, "magnetic_order": "none"}, "notes_on_the_results": {"notes": ["Holes, whose edge lies at Γ: 280 mₑ at 22° from [10−1], 580 along b and 1000 at 19° from [101], with a harmonic mean of 470. Their density-of-states mass, with all bands and valleys, is 26.1 mₑ. At the edge's own wavevector, the next band lies 0.01 eV lower. Among the states within 0.1 eV of the edge, that vertical distance falls to zero."]}, "run_times": {"this_property": ["r²SCAN single point with band energies, 6 runs (56 atoms, 18 k-points): from 50 s (bands at 28 k-points) to 4.9 min (bands at 320 k-points) on 16 vCPUs (AMD EPYC), summing to 19 min.", "BoltzTraP2, band interpolation and Boltzmann transport (56 atoms, 11 bands, 372 irreducible k-points): 7 s on 4 vCPUs (AMD EPYC).", "Together these used 5.1 vCPU-hours."]}}